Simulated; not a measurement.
{"formula": "HfTiCSe", "space_group": "P-3m1", "property": "electric field gradients and quadrupole couplings", "method": {"name": "r²SCAN", "program": "dft", "known_error": "In our tests on 74 crystals, 83 quadrupole couplings of various elements lay typically 10% from the measured ones, and within 25% four times in five, though small ones can be far off."}, "notes": ["The gradients are for atoms at rest. Vzz is the tensor's principal value of largest size. A coupling is the size of eQVzz/h, for the isotope's tabulated quadrupole moment Q (Stone, IAEA, INDC(NDS)-0833, 2021). A site's number counts its element's sites in the structure's order.", "Spin–orbit coupling is left out, which can move the gradients at and beside Hf. In our tests it moved some heavy elements' by next to nothing, and Bi's in Bi₂Se₃ by over half."], "structure": {"cell": {"a": 3.361, "c": 12}, "sites": [["Hf", "2d", "1/3", "2/3", 0.1005], ["Ti", "2d", "1/3", "2/3", 0.4127], ["C", "1a", 0, 0, 0], ["C", "1b", 0, 0, 0.5], ["Se", "2d", "1/3", "2/3", 0.7389]], "relaxed_in": "r²SCAN", "starting_structure": "a calculated one from the Open Quantum Materials Database"}, "values": {"sites": {"Hf": {"Vzz_1e21_V_per_m2": 3.83, "asymmetry": 0.0, "isotope": "177Hf", "quadrupole_coupling_size_MHz": 312, "highest_NQR_line_MHz": 66.8}, "Ti": {"Vzz_1e21_V_per_m2": 1.41, "asymmetry": 0.0, "Vzz_axis": "along c", "isotope": "49Ti", "quadrupole_coupling_size_MHz": 8.41, "highest_NQR_line_MHz": 1.8}, "C1": {"Vzz_1e21_V_per_m2": 0.36, "asymmetry": 0.0}, "C2": {"Vzz_1e21_V_per_m2": 0.27, "asymmetry": 0.0}, "Se": {"Vzz_1e21_V_per_m2": 7.85, "asymmetry": 0.0}}}, "ground_state": {"method": "r²SCAN", "program": "dft", "energy_above_hull_meV_per_atom": 13, "magnetic_order": "none"}, "notes_on_the_results": {"notes": ["At Hf, C1, C2 and Se, a coarser mesh of k-points may change the gradient by up to a quarter, or by 0.04 × 10²¹ V/m² where it is small."]}, "run_times": {"this_property": ["r²SCAN single point with electric field gradients, 2 runs (8 atoms): 16 s (1,800 k-points) and 18 s (4,032 k-points) on 16 vCPUs (AMD EPYC)."]}}